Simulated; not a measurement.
{"formula": "CaTaAsO6", "space_group": "P-31c", "property": "relaxed structure and formation energy", "method": {"name": "r²SCAN", "program": "dft", "known_error": "On oxides and halides in our tests, it missed measured formation enthalpies by 0.07 eV per atom and volumes by 1% on average. Its competing phases and elements may have used one too. Put on one zero, their energies agreed within 0.13 meV per atom in nine of ten, but about one magnetic run in fifty ended in another state."}, "notes": ["A learned potential took the relaxation's first steps, and DFT finished it. No distortion of lower symmetry was looked for, except any that an order of spins or orbitals brings, so the crystal may be unstable against one.", "The values with spin–orbit coupling rest on a further run, with no atom moved. All the others leave it out.", "The hull is built from a list of measured and predicted phases of these elements, in the same method. Most of those were relaxed by a learned potential and then loosely by DFT, which in a few left the potential's cell as it was.", "In our tests the cohesive energies of 22 transition metals missed by 0.4 eV per atom on average, and a compound carries its elements' errors in proportion.", "The formation energy is relative to fcc Ca, bcc Ta, black As (not its usual form) and O₂ molecules.", "Our list of phases has no other structure of this formula, so none was compared.", "In a wide-gap oxide of Ti, V, Nb, Ta, Mo or W, the gap in r²SCAN is typically 0 to 15% below the measured edge of absorption, by our tests."], "structure": {"cell": {"a": 5.094, "c": 9.964}, "sites": [["Ca", "2b", 0, 0, 0], ["Ta", "2c", "1/3", "2/3", 0.25], ["As", "2d", "2/3", "1/3", 0.25], ["O", "12i", 0.0217, 0.3859, 0.6452]], "relaxed_in": "r²SCAN", "before_relaxation": {"source": "a calculated one from the Alexandria database", "space_group": "P-31c", "cell": {"a": 5.155, "c": 10.107}, "sites": [["Ca", "2b", 0, 0, 0], ["Ta", "2c", "1/3", "2/3", 0.25], ["As", "2d", "2/3", "1/3", 0.25], ["O", "12i", 0.0196, 0.3848, 0.645]]}}, "values": {"formation_energy_eV_per_atom": -2.537, "energy_above_hull_meV_per_atom": 76, "cohesive_energy_eV_per_atom": 5.87, "band_gap_eV": 3.42, "gap_is_direct": false, "least_direct_gap_eV": 3.44, "density_g_per_cm3": 5.81, "volume_Å3_per_atom": 12.44, "magnetic_order": "none", "formation_energy_with_spin_orbit_eV_per_atom": -2.535, "band_gap_with_spin_orbit_eV": 3.4, "least_direct_gap_with_spin_orbit_eV": 3.4, "dimensions_of_bonding": 3, "is_polar": false, "nearest_neighbours_Å": {"As–O": 1.84, "Ta–O": 1.99, "Ca–O": 2.4}, "neighbours": {"Ca": "6 O at 2.40 Å [CaO₆ octahedron]", "Ta": "6 O at 1.99 Å [TaO₆ octahedron, angles 76 to 96°]", "As": "6 O at 1.84 Å [AsO₆ octahedron, angles 83 to 95°]", "O": "1 As at 1.84 Å, 1 Ta at 1.99 Å (As–O–Ta 100°) and 1 Ca at 2.40 Å"}, "shortest_distances_of_other_pairs_Å": {"Ca–Ta": 3.85}, "lowest_mixture_of_other_formulas": [{"formula": "CaAs2O6", "space_group": "P-31m", "share_of_atoms": 0.5, "formation_energy_eV_per_atom": -1.935, "structure_is_from": "the Materials Project"}, {"formula": "CaTa2O6", "space_group": "Pnma", "share_of_atoms": 0.5, "formation_energy_eV_per_atom": -3.29, "structure_is_from": "the Materials Project"}], "energy_above_that_mixture_meV_per_atom": 76}, "notes_on_the_results": {"notes": ["Through its 6 O, Ca shares corners with 6 Ta and 6 As. Through its 6 O, Ta shares edges with 3 As, and corners with 6 Ca. Through its 6 O, As shares edges with 3 Ta, and corners with 6 Ca.", "No moments survive from a start with parallel spins.", "The band gap is indirect, from M to Γ. The least direct gap lies at Γ."]}, "run_times": {"relaxation_and_ground_state": ["The learned potential PET-MAD, first guess at the structure, which DFT may not use (18 atoms): 13 s on 4 vCPUs (AMD EPYC).", "r²SCAN single point, 3 runs (18 atoms): from 7 s (32 k-points) to 18 s (256 k-points) on 4 vCPUs (AMD EPYC), summing to 39 s.", "r²SCAN relaxation (18 atoms, 48 k-points, 5 steps): 12 s on 4 vCPUs (AMD EPYC).", "r²SCAN single point with band energies, 2 runs (18 atoms, 48 k-points): 9 s (bands at 9 k-points) and 16 s (bands at 51 k-points) on 4 vCPUs (AMD EPYC).", "r²SCAN+SOC single point with band energies (18 atoms, 32 k-points, bands at 9 k-points): 10 s on 16 vCPUs (AMD EPYC).", "Together these used 8.6 vCPU-minutes."]}}